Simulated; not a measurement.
{"formula": "Ba2NpTiO6", "space_group": "Fm-3m", "property": "relaxed structure and formation energy", "method": {"name": "r²SCAN", "program": "dft", "known_error": "On compounds of Pa to Cm in our tests, with or without rVV10, it missed over 50 measured formation enthalpies by 0.07 to 0.08 eV per atom and 147 volumes by 2.2% on average."}, "notes": ["A learned potential took the relaxation's first steps, and DFT finished it. No distortion of lower symmetry was looked for, except any that an order of spins or orbitals brings, so the crystal may be unstable against one.", "The values with spin–orbit coupling rest on a further run, with no atom moved and the spins started along c. All the others leave it out. With Pa to Cm we haven't tested the coupling's effect on the formation energy against measurement, and it can differ much between functionals and between programs.", "The hull is built from a list of measured and predicted phases of these elements, in the same method. Most of those were relaxed by a learned potential and then loosely by DFT, which in a few left the potential's cell as it was.", "In our tests the cohesive energies of 22 transition metals missed by 0.4 eV per atom on average, and a compound carries its elements' errors in proportion.", "In our tests the cohesive energies of Th to Cm missed by up to 1 eV per atom.", "The formation energy is relative to bcc Ba, α-Np, ω-Ti (lower in r²SCAN than its usual form) and O₂ molecules.", "Our list of phases has no other structure of this formula, so none was compared.", "A partly filled 5f shell has several states in r²SCAN, and a calculation can end in one that is up to 0.1 eV per atom above the lowest, with another gap and another ranking of the magnetic orders.", "The moments on neptunium are the spins alone, without the orbital moment, which opposes the spin and is usually as large or larger. The real moments on neptunium, and their order, may be quite different, or they may vanish.", "Neptunium has no stable isotope, so this crystal is radioactive.", "Its gap is called direct or indirect in the zone of the magnetic cell, which is twice as large as the crystal's primitive cell and folds its bands. r²SCAN puts the filled 5f levels of neptunium too high and the empty ones too low, so the real gap may be much wider than r²SCAN's, as it was by 1.5 to 2 eV in our tests of three dioxides.", "With spin–orbit coupling a gap in r²SCAN is usually too narrow, so it needn't be nearer the real one than the gap without.", "r²SCAN can choose the wrong magnetic order, or give one to a crystal that really has none."], "structure": {"cell": {"a": 8.401}, "sites": [["Ba", "8c", 0.25, 0.25, 0.25], ["Np", "4a", 0, 0, 0], ["Ti", "4b", 0.5, 0.5, 0.5], ["O", "24e", 0.2641, 0, 0]], "relaxed_in": "r²SCAN", "before_relaxation": {"source": "a calculated one from the Open Quantum Materials Database", "space_group": "Fm-3m", "cell": {"a": 8.428}, "sites": [["Ba", "8c", 0.25, 0.25, 0.25], ["Np", "4a", 0, 0, 0], ["Ti", "4b", 0.5, 0.5, 0.5], ["O", "24e", 0.2646, 0, 0]]}}, "values": {"formation_energy_eV_per_atom": -3.408, "energy_above_hull_meV_per_atom": 13, "cohesive_energy_eV_per_atom": 6.42, "band_gap_eV": 1.29, "gap_is_direct": true, "least_direct_gap_eV": 1.29, "density_g_per_cm3": 7.34, "volume_Å3_per_atom": 14.82, "magnetic_order": "antiferromagnetic", "kind_of_order_is_decided_in_this_method": true, "net_moment_μB_per_formula_unit": 0.0, "formation_energy_with_spin_orbit_eV_per_atom": -3.411, "band_gap_with_spin_orbit_eV": 1.12, "dimensions_of_bonding": 3, "is_polar": false, "nearest_neighbours_Å": {"Ti–O": 1.98, "Np–O": 2.22, "Ba–O": 2.97}, "neighbours": {"Ba": "12 O at 2.97 Å [BaO₁₂ cuboctahedron]", "Np": "6 O at 2.22 Å [NpO₆ octahedron]", "Ti": "6 O at 1.98 Å [TiO₆ octahedron]", "O": "1 Ti at 1.98 Å, 1 Np at 2.22 Å and 4 Ba at 2.97 Å"}, "shortest_distances_of_other_pairs_Å": {"Ba–Np": 3.64, "Ba–Ti": 3.64}, "lowest_mixture_of_other_formulas": [{"formula": "BaNpO3", "space_group": "Pnma", "share_of_atoms": 0.5, "formation_energy_eV_per_atom": -3.433, "structure_is_by_analogy": true}, {"formula": "BaTiO3", "space_group": "R3m", "share_of_atoms": 0.5, "formation_energy_eV_per_atom": -3.408, "structure_is_from": "the Materials Project"}], "energy_above_that_mixture_meV_per_atom": 13}, "notes_on_the_results": {"notes": ["Through its 12 O, Ba shares faces with 6 Ba, 4 Np and 4 Ti, and corners with 12 Ba. Through its 6 O, Np shares faces with 8 Ba, and corners with 6 Ti. Through its 6 O, Ti shares faces with 8 Ba, and corners with 6 Np.", "The relaxed crystal is itself among the listed phases, one built by analogy with a form of Ba₂UTiO₆."]}, "run_times": {"relaxation_and_ground_state": ["The learned potential PET-OMat, first guess at the structure, which DFT may not use (10 atoms): 9 s on 4 vCPUs (AMD EPYC).", "r²SCAN single point, 13 runs: from 7 s (10 atoms, 4×4×4 k-mesh, spin-polarised) to 44 s (10 atoms, 5×5×5 k-mesh, spin-polarised, light settings) on 4 vCPUs, summing to 4.8 min.", "r²SCAN single point, 6 runs (20 atoms, spin-polarised): from 18 s (108 k-points, light settings) to 3.3 min (256 k-points) on 16 vCPUs (Intel Xeon), summing to 8.8 min.", "r²SCAN relaxation, 4 runs (spin-polarised): from 16 s (10 atoms, 7×7×7 k-mesh, 5 steps) to 2.3 min (20 atoms, 36 k-points, 8 steps) on 16 vCPUs (Intel Xeon), summing to 5.8 min.", "r²SCAN single point with band energies, 4 runs (20 atoms, 256 k-points, spin-polarised): from 2.1 min (bands at 80 k-points) to 6.1 min (bands at 30 k-points) on 16 vCPUs (Intel Xeon), summing to 18 min.", "r²SCAN single point with band energies (20 atoms, 24 k-points, bands at 9 k-points, spin-polarised): 58 s on 4 vCPUs (AMD EPYC).", "r²SCAN+SOC single point with band energies, 2 runs (20 atoms, 24 k-points): 6.1 min (bands at 9 k-points) and 33 min (with a search for the band edges over many further k-points) on 16 vCPUs (Intel Xeon).", "Together these used 19 vCPU-hours."]}}